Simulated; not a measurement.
{"formula": "Sr2(CN2)Cl2", "space_group": "C2/m", "property": "Raman spectrum", "method": {"name": "harmonic modes at Γ, from force constants, Born charges and Raman tensors by perturbation theory in r²SCAN, with Placzek's formula for a powder's areas at 532 nm and 300 K, off resonance", "program": "The DFT code, with our own scripts for the modes, their symmetries and their areas", "known_error": "In our tests on 40 insulators, half of 110 measured Raman lines were met within 1.4%, and nine in ten within 7%; the line of largest area was the one that is measured strongest in 8 of 10 crystals (whose spectra we took from memory), and no efficiency was set against a measured one."}, "notes": ["Strongest means of largest area. Widths aren't calculated, and a narrow line may stand taller.", "Only a few kinds of bond are examined in naming a mode's motion, so it may also stretch others.", "The remaining notes are on the crystal's structure and ground state.", "The gap in r²SCAN is typically 20 to 30% too narrow, by our tests."], "caution": "Some of these results are doubtful; see the notes after them.", "structure": {"cell": {"a": 9.655, "b": 4.267, "c": 7.275, "beta": 97.98}, "sites": [["Sr", "4i", 0.3179, 0, 0.2284], ["C", "2a", 0, 0, 0], ["N", "4i", 0.1151, 0, 0.946], ["Cl", "4i", 0.37, 0, 0.6488]], "relaxed_in": "r²SCAN", "starting_structure": "a measured one from the Crystallography Open Database"}, "values": {"lines_allowed_by_symmetry": 9, "strongest_line_cm-1": 283, "strongest_line_percent_of_area": 33, "strongest_line_efficiency_1e-9_per_cm_per_sr": 85, "total_efficiency_1e-9_per_cm_per_sr": 250, "lines": [{"frequency_cm-1": 91, "symmetry": "Bg", "area_percent_of_strongest": 2, "kinetic_energy_and_motion": "Sr 72%, Cl 24%"}, {"frequency_cm-1": 93, "symmetry": "Ag", "area_percent_of_strongest": 1, "kinetic_energy_and_motion": "Sr 87%"}, {"frequency_cm-1": 142, "symmetry": "Bg", "area_percent_of_strongest": 17, "kinetic_energy_and_motion": "Cl 76%, Sr 23%"}, {"frequency_cm-1": 162, "symmetry": "Ag", "area_percent_of_strongest": 18, "kinetic_energy_and_motion": "Sr 84%, Cl 15%"}, {"frequency_cm-1": 170, "symmetry": "Ag", "area_percent_of_strongest": 7, "kinetic_energy_and_motion": "Cl 84%, Sr 15%"}, {"frequency_cm-1": 191, "symmetry": "Ag", "area_percent_of_strongest": 9, "kinetic_energy_and_motion": "Cl 88%"}, {"frequency_cm-1": 271, "symmetry": "Ag", "area_percent_of_strongest": 90, "kinetic_energy_and_motion": "N 97%; turns CN₂ groups"}, {"frequency_cm-1": 283, "symmetry": "Bg", "area_percent_of_strongest": 100, "kinetic_energy_and_motion": "N 95%; turns CN₂ groups"}, {"frequency_cm-1": 1302, "symmetry": "Ag", "area_percent_of_strongest": 53, "kinetic_energy_and_motion": "N 100%; stretches C–N symmetrically"}], "optical_modes_by_where_symmetry_allows_them": {"Raman": "6Ag + 3Bg", "infrared": "3Au + 6Bu"}, "mean_electronic_permittivity": 2.95}, "ground_state": {"method": "r²SCAN", "program": "dft", "energy_above_hull_meV_per_atom": 0, "magnetic_order": "none"}, "notes_on_the_results": {"notes": ["The line at 271 cm⁻¹ is 90% as strong as the strongest, so a small error could make them change places.", "In the vibration at 283 cm⁻¹, with the largest move of an atom taken as 0.1 Å, the first-order changes of length include −0.09 to +0.09 Å for Sr–N (2.61 to 2.63 Å long, and changing most at 2.61).", "A separate calculation of its harmonic spectrum, by frozen waves, found no imaginary mode at its own wavevectors."]}, "run_times": {"this_property": ["r²SCAN DFPT Γ-point phonons, permittivity and Born charges with their ground state (7 atoms, 72 k-points, further k-points of its own for the field's response): 8 s on 16 vCPUs (AMD EPYC).", "r²SCAN DFPT Raman tensors and χ⁽²⁾ with their ground state (7 atoms, 48 k-points, 75-point k-mesh for the density and further k-points of its own for the field's response): 14 s on 16 vCPUs (AMD EPYC).", "Together these used 5.9 vCPU-minutes."]}}